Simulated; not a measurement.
{"formula": "Ce2Si2O7", "space_group": "P2_1/c", "property": "relaxed structure and formation energy", "method": {"name": "r²SCAN+U (U = 1 eV on Ce)", "program": "dft", "known_error": "On oxides and halides of Ce and uranium in our tests, it missed measured formation enthalpies by 0.04 eV per atom on average."}, "notes": ["A learned potential took the relaxation's first steps, and DFT finished it. No distortion of lower symmetry was looked for, except any that an order of spins or orbitals brings, so the crystal may be unstable against one.", "The hull is built from a list of measured and predicted phases of these elements, in the same method. Most of those were relaxed by a learned potential and then loosely by DFT, which in a few left the potential's cell as it was.", "The energies of the metals with a U, and of O₂, F₂ and Cl₂, each have a shift that is fitted to measured formation enthalpies.", "A label such as Ce1 counts that element's sites, in the structure's order.", "The formation energy is relative to Ce's fitted energy, diamond Si and O₂'s fitted energy.", "A real form can lie above another if it is made at high pressure or temperature. DFT can also misrank two forms, as r²SCAN puts rutile above anatase, and hcp Co above bcc.", "The electrons with a U may settle in several states, and this is the lowest that a search found in this cell. The moment on Ce is the spin alone, without the orbital moment, which opposes the spin and is usually larger.", "In our tests on UO₂, CeO₂ and CeF₃, the gap in r²SCAN+U was about 1 to 3 eV too narrow (against the measured gaps in Chen and Kaltsoyannis, J. Phys. Chem. C 126, 11426, 2022; Lukens et al., Chemical Science, 2023; and Itoh et al., Journal of Luminescence, 2009).", "r²SCAN+U can choose the wrong magnetic order, or give one to a crystal that really has none."], "caution": "Some of these results are doubtful; see the notes after them.", "values": {"formation_energy_eV_per_atom": -3.56, "energy_above_hull_meV_per_atom": 6, "band_gap_eV": 1.76, "gap_is_direct": true, "least_direct_gap_eV": 1.76, "density_g_per_cm3": 4.79, "volume_Å3_per_atom": 14.13, "magnetic_order": "ferromagnetic", "kind_of_order_is_decided_in_this_method": false, "net_moment_μB_per_formula_unit": 2.0, "dimensions_of_bonding": 3, "is_polar": false, "nearest_neighbours_Å": {"Si–O": 1.61, "Ce–O": 2.29}, "neighbours": {"Ce1": "8 O (5 at 2.38 to 2.50 and 3 at 2.81 to 2.85 Å) [1 more O at 3.51 Å]", "Ce2": "8 O at 2.29 to 2.68 Å [1 more O at 3.44 Å]", "Si1 and Si2": "4 O at 1.61 to 1.65 Å [SiO₄ tetrahedron, angles 104 to 113°]", "O1, O3, O4 and O6": "1 Si at 1.62 to 1.65 Å and 3 Ce at 2.39 to 2.85 Å", "O2 and O7": "1 Si at 1.61 Å and 2 Ce at 2.29 to 2.50 Å", "O5": "2 Si at 1.62 Å (132° apart)"}, "shortest_distances_of_other_pairs_Å": {"Si–Si": 2.97, "Ce–Si": 3.15, "Ce–Ce": 3.95}, "lowest_mixture_of_other_formulas": [{"formula": "Ce2SiO5", "space_group": "P2_1/c", "share_of_atoms": 0.727, "formation_energy_eV_per_atom": -3.684, "structure_is_by_analogy": true}, {"formula": "SiO2", "space_group": "P3_221", "share_of_atoms": 0.273, "formation_energy_eV_per_atom": -3.12, "structure_is_from": "the Materials Project"}], "energy_above_that_mixture_meV_per_atom": -30}, "measured": ["Measured at 298 K: a = 5.412 Å, b = 8.742 Å, c = 14.158 Å and β = 112.26° (Acta Chemica Scandinavica, 1994; COD 1558602). The relaxed volume is 0.3% larger. In the measured cell, the relaxed fractional coordinates put every atom within 0.14 Å of its measured place.", "Measured: density 4.81 g/cm³ (type G (pseudo-orthorhombic, P21/n), powder, 293 K, pycnometer).", "Measured: volume 14.09 Å³/atom (298 K, diffraction)."], "structure": {"cell": {"a": 5.443, "b": 8.719, "c": 14.157, "beta": 112.32}, "sites": [["Ce", "4e", 0.014, 0.1933, 0.2671], ["Ce", "4e", 0.3319, 0.1073, 0.5895], ["Si", "4e", 0.2532, 0.747, 0.0258], ["Si", "4e", 0.4485, 0.5049, 0.6796], ["O", "4e", 0.0847, 0.6451, 0.079], ["O", "4e", 0.0694, 0.7416, 0.9058], ["O", "4e", 0.2665, 0.0861, 0.7591], ["O", "4e", 0.2691, 0.5269, 0.7488], ["O", "4e", 0.2968, 0.5776, 0.5667], ["O", "4e", 0.4667, 0.156, 0.4465], ["O", "4e", 0.4766, 0.6725, 0.327]], "relaxed_in": "r²SCAN+U (U = 1 eV on Ce)", "before_relaxation": {"source": "a measured one from the Crystallography Open Database", "space_group": "P2_1/c", "cell": {"a": 5.412, "b": 8.742, "c": 14.158, "beta": 112.26}, "sites": [["Ce", "4e", 0.0147, 0.1914, 0.268], ["Ce", "4e", 0.3333, 0.108, 0.5896], ["Si", "4e", 0.2608, 0.7444, 0.0266], ["Si", "4e", 0.4448, 0.5072, 0.6796], ["O", "4e", 0.0871, 0.6447, 0.0753], ["O", "4e", 0.092, 0.7348, 0.9063], ["O", "4e", 0.2638, 0.0819, 0.7572], ["O", "4e", 0.2641, 0.5363, 0.7464], ["O", "4e", 0.3025, 0.5803, 0.5665], ["O", "4e", 0.4525, 0.1517, 0.4406], ["O", "4e", 0.4908, 0.6713, 0.3265]]}}, "notes_on_the_results": {"notes": ["The lowest orders that were compared lie within 1 meV per magnetic atom of each other, so in this method the crystal would order only below about 10 K, if at all, unless other pairs of spins couple more strongly.", "Through its 8 O, Ce1 shares edges with 7 Ce and 1 Si, and corners with 6 Si. Through its 8 O, Ce2 shares edges with 7 Ce and 3 Si, and corners with 2 Si. Through its 4 O, each Si shares edges with 2 Ce, and corners with 4 Ce and 1 Si (Si–O–Si 132°).", "The crystal lies 6 meV per atom above another structure of this formula, in space group P4_1. That structure has a formation energy of −3.567 eV per atom and 13.1 Å³ per atom, and is listed with 88 atoms in its primitive cell. On its own mesh of k-points, that structure's gap is 1.7 eV in r²SCAN+U (a full calculation may find another magnetic order, and a gap that differs by about 1 eV). The Materials Project or the COD lists a sample in that space group.", "The relaxed crystal is itself among the listed phases, one from the Materials Project, and the Materials Project or the COD lists a sample in its space group.", "The magnetic order is undecided, since the lowest states are too close to rank with confidence.", "Occupations of the f shells' natural orbitals, out of 1 for each spin, with U = 1 eV on Ce: Ce1, majority 1.00, 0.03, 0.02 × 2, 0.01 × 3 and minority 0.03, 0.02, 0.01 × 5; Ce2, majority 1.00, 0.04, 0.03, 0.02, 0.01 × 3 and minority 0.03, 0.02, 0.01 × 5.", "The band gap is direct, at the zone-boundary point k = (0.5, 0, 0). Both edges of the gap belong to the majority spin. Here k is in the reciprocal axes of the conventional cell."]}, "run_times": {"relaxation_and_ground_state": ["The learned potential PET-MAD, first guess at the structure, which DFT may not use (44 atoms): 21 s on 4 vCPUs (Intel Xeon).", "r²SCAN+U single point, with its SCF unconverged, 2 runs (44 atoms, 20 k-points): 3.4 min (spin-polarised) and 13 min (light settings) on 16 vCPUs (AMD EPYC).", "r²SCAN+U single point, 63 runs: from 32 s (44 atoms, 12 k-points, spin-polarised, light settings) to 16 min (44 atoms, 60 k-points, spin-polarised) on 16 vCPUs, summing to 2.9 h.", "r²SCAN+U search for the lowest filling of the orbitals, 2 runs (44 atoms, 6 k-points, spin-polarised, light settings): 5.4 to 17 min each on 4 vCPUs (AMD EPYC).", "r²SCAN+U relaxation (44 atoms, 20 k-points, spin-polarised, 8 steps): 11 min on 16 vCPUs (AMD EPYC).", "r²SCAN+U single point with band energies, 2 runs (44 atoms, 60 k-points, spin-polarised): 3.4 min (bands at 48 k-points) and 4.9 min (bands at 56 k-points) on 16 vCPUs (AMD EPYC).", "Together these used 57 vCPU-hours."]}}